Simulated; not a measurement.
{"film": "amorphous Ga₂O₃", "defect": "one added H", "series": "Added H atoms in amorphous Ga₂O₃, from site to site", "method": "Plane-wave PAW DFT in our DFT code, at the one k-point (¼, ¼, ¼) and at the film's own fixed lattice. r²SCAN found the structures, with the middle of a smooth cutoff at 330 eV in the searches and then at 540 eV. HSE06, DD-PBE0 and HISS are single points at those structures, at 510 eV. DD-PBE0 has 1/ε∞ = 0.307 of exact exchange, by the film's calculated ε∞, and HISS is a double range-separated hybrid. An even number of electrons was relaxed without spin, and then tested for a lower magnetic state in r²SCAN, but in the hybrids only at saddles with a narrow gap. \"HSE06, relaxed\" is no single point, but has each structure converged again in HSE06. At each charge DFT relaxed starting structures about the site, and for a full shell that stayed there a learned potential proposed more. The lowest form at the site was taken, which needn't be the lowest in the cell. Where hops were searched, it then settled, step by step, into any lower minimum that it reaches with its electrons kept, either over less than 0.2 eV or, if that minimum is no hop away, by a way no higher than its lowest hop. Values are for the settled form unless they say otherwise. H was searched throughout one sphere, of radius 3.5 Å about an O, so its forms lie at different places. At +1 it's a hydroxyl. At −1 it was searched as H⁻ on metal, and separately as a hydroxyl beside two electrons that metals trap within 4.2 Å of the H, and a level takes the lower of those in each method unless it says otherwise. That second search mostly began by drawing two metals together as the O between them made way. It had no learned potential, hops or settling, so how fast its form arises is unknown, and charge 0 wasn't started from it. A hop moves an O or H by over 1.5 Å to another site, or changes what an H is bonded to. It keeps any trapped electrons at every minimum and saddle on its way, and in r²SCAN has a barrier back of at least 0.15 eV. Its barrier is r²SCAN's highest saddle over the start, with no zero-point energy or correction for images. Where it has several, those within 0.1 eV of that one were tested too, and some lower ones, as where its prefactor is large. Its rate adds the waiting time over any of them that lengthens the wait by a quarter or more in some method. An untested one may still be the slowest. A rate is along that one way, and counts no time in any minimum but the start. A hop's end may fall further. A single hop may be undone, so these aren't the activation energies of diffusion. Climbing-image nudged elastic bands (NEBs) ran towards the likeliest neighbouring minima. A saddle was sought at each hump, and any that converged was relaxed down both sides, until saddles, or NEBs with no hump, joined the two ends, or a few rounds had run. The lowest hops found are given, with each sort of end in turn. Rates are from harmonic transition-state theory with quantum modes and no thermal expansion, times Skodje and Truhlar's tunnelling factor for a parabolic barrier. A prefactor is one saddle's rate divided by exp(−barrier/kT), so it includes the zero-point energy, which the barrier leaves out. Every method's rate has r²SCAN's prefactor, in which any other mode within 15 cm⁻¹ of zero counts as 15. The modes are the whole cell's, at the lower cutoff. Structures and charges are r²SCAN's. In, Ga and Zn count as bonded to O within 2.65, 2.35 and 2.5 Å, and to H within 2.45, 2.2 and 2.25. A bond to O is broken or made if it passes that by 0.15 Å on both sides. Coordinates are in Å from the O, the vacant site, the H or the middle of two H.", "film's_making": "The film is modelled by 8 cubic, periodic and stoichiometric cells of 180 atoms, with no surface and no hydrogen of their own. A learned potential cooled each from a melt, at 10 K/ps from 1,900 to 700 K, at no pressure. r²SCAN relaxed the cells to zero pressure, though a cube keeps a shear stress of about 1 GPa, and aged them: it put a vacancy (neutral, and +2) or a proton at each O, or a hydride beside each metal atom, relaxed, undid that and relaxed again, and kept any form that was over 0.04 eV lower with no O–O or metal–metal bond. A wider search can still find lower ones. A sputtered or ALD film isn't made so, and its structure may differ.", "known_errors": "At 34 sites r²SCAN's search was repeated with twice the effort and another seed. Of their 50 lowest barriers, 37 stayed within 0.05 eV. The rest moved by a median of 24%, and three several-fold, mostly as the defect began in another form. At the full cutoff and with opposite finite differences, 12 hops' r²SCAN prefactors moved by 0.08 of a decade (root mean square; 20%), but the harmonic approximation itself wasn't tested. Converged again in cells eight times as large, in r²SCAN at the lower cutoff, 61 barriers moved by 0.10 eV (root mean square; 12% of their mean), and most where the defect rearranges the film widely. Nine more had saddles whose filled level lay over r²SCAN's conduction edge or within 0.3 eV of it, and at least four of those ionised. Even with their electrons kept at the defect, the nine fell by 25% on average (17% in HSE06 at those structures), and two by over 75%. At the same structures, 31 r²SCAN barriers differed in VASP by 0.05 eV (root mean square; 6%). Against the RPA at the same structures, 36 barriers of defects with H were on average 12% lower in r²SCAN, and 7 to 8% in HSE06 and DD-PBE0, while HISS's scattered by 12%. For 24 of bare vacancies, the root mean square difference was 5% in HSE06 and DD-PBE0, 10% in r²SCAN and 14% in HISS. ", "lab_check": "We found no measurement of single hops in a film, or of H⁻'s, so only H⁺'s long-range diffusion was tested. For H⁺ in crystalline In₂O₃, HSE06's diffusivity at 450 °C was 6 times the measured one, within our bar of 30 times, but its activation energy was 44% (0.21 eV) too high, which misses our bar of 25%. In amorphous InGaZnO₄, HSE06's diffusivity (a geometric mean of eight cells) was off from four measured ones by a factor of 12 (from the logarithms' root mean square), within the bar of 30, being about 12 times too low at 100 °C and 19 times too high at 400. Its activation energy was 54% (0.44 eV) over the slope through those four, which misses the bar of 25%, and the other methods' were 46 to 68% over. The search was widened after the first comparison, in which HSE06 had a factor of 14 and 61%. The four are from one study, by way of a later paper's figure, of films rich in H whose ratio we took to be 1:1:1, and don't lie on one line: deuterium's slope up to 200 °C is 0.89 eV, and H's from 300 °C is 1.29. In crystalline ZnO, where we set no bar as measured slopes disagree, HSE06's diffusivity at 300 °C was about 85 times two measured ones, which traps may lower. Models of films' anneals and transistors' drift that were built on like calculations have missed their tests against measurements.", "cell": {"atoms": "Ga72 O108", "side_Å": 12.74, "film's_density_g/cm³": 5.26}, "site": "cell 3, site 148, an O that was chosen at random, apart from its cell's others", "charges": [{"charge": "+1", "start": {"hydrogen_is": "a hydroxyl", "hydrogen": [{"nearest_O_Å": 0.983, "next_O_Å": 1.92, "between_those_O_Å": 2.89, "nearest_O's_metals": "Ga at 1.88 Å (4 O), Ga at 1.99 Å (5 O)", "Bader_charge_e": 0.62}]}, "search": "35 relaxations at neighbouring places, 38 NEBs and 43 saddles", "hops": [{"hop": "the proton moves to another O", "saddles_on_the_way": 1, "H_moves_Å": [1.88], "film's_change": {"furthest_move": "O by 0.64 Å", "move_over_0.5_Å": "2 O", "bonds_made": "1 Ga–O"}, "saddle": {"its_unstable_mode_moves_most": "H", "hydrogen": [{"nearest_O_Å": 1.169, "next_O_Å": 1.34, "between_those_O_Å": 2.49, "nearest_O's_metals": "Ga at 1.85 Å (5 O), Ga at 1.91 Å (5 O)", "Bader_charge_e": 0.64}], "atoms_within_3.5_Å_of_the_moving_H_xyz": "H 0.00 0.00 0.00; O 0.72 0.87 0.31; O -1.00 -0.79 -0.40; Ga -0.40 2.33 0.05; O -2.16 1.63 0.06; Ga -1.53 -2.11 0.76; Ga -2.50 0.18 -1.09; O -0.39 1.94 -1.98; O -0.54 -1.64 2.26; Ga 2.47 1.38 0.88; Ga 1.14 -1.12 2.50; O 3.02 -0.26 -0.60; O 1.29 0.75 2.87; Ga 0.63 0.81 -3.08; O 0.51 -0.99 -3.09; O 2.21 -2.21 1.42", "imaginary_wavenumber_cm⁻¹": 873}, "end": {"hydrogen_is": "a hydroxyl", "hydrogen": [{"nearest_O_Å": 0.992, "next_O_Å": 1.69, "between_those_O_Å": 2.55, "nearest_O's_metals": "Ga at 1.89 Å (4 O), Ga at 1.91 Å (5 O)", "Bader_charge_e": 0.63}]}, "end_over_the_start_eV": {"r²SCAN": 0.05, "HSE06": 0.05, "DD-PBE0": 0.06, "HISS": 0.12, "HSE06, relaxed": 0.05}, "barrier_eV": {"r²SCAN": 0.44, "HSE06": 0.48, "DD-PBE0": 0.52, "HISS": 0.58, "HSE06, relaxed": 0.48}, "barrier's_range_across_methods": {"eV": 0.14, "percent_of_their_mean": 28}, "zero-point_change_eV": -0.15, "rates": {"100 °C": {"prefactor_THz": 780.0, "log10_of_the_rate_per_second": {"r²SCAN": 8.9, "HSE06": 8.4, "DD-PBE0": 7.8, "HISS": 7.0, "HSE06, relaxed": 8.4}, "range_in_decades": 1.9, "H's_rate_over_D's": 4.9}, "250 °C": {"prefactor_THz": 190.0, "log10_of_the_rate_per_second": {"r²SCAN": 10.0, "HSE06": 9.6, "DD-PBE0": 9.2, "HISS": 8.7, "HSE06, relaxed": 9.6}, "range_in_decades": 1.3, "H's_rate_over_D's": 3.0}, "400 °C": {"prefactor_THz": 91.0, "log10_of_the_rate_per_second": {"r²SCAN": 10.6, "HSE06": 10.4, "DD-PBE0": 10.0, "HISS": 9.6, "HSE06, relaxed": 10.3}, "range_in_decades": 1.0, "H's_rate_over_D's": 2.4}}}, {"hop": "the proton moves to another O", "saddles_on_the_way": 2, "at_the_highest": "H turns on its O", "H_moves_Å": [2.36], "film's_change": {"furthest_move": "O by 0.69 Å", "move_over_0.5_Å": "2 O", "bonds_made": "1 Ga–O"}, "saddle": {"its_unstable_mode_moves_most": "H", "hydrogen": [{"nearest_O_Å": 0.987, "next_O_Å": 2.0, "between_those_O_Å": 2.74, "nearest_O's_metals": "Ga at 1.87 Å (4 O), Ga at 2.00 Å (5 O)", "Bader_charge_e": 0.62}], "atoms_within_3.5_Å_of_the_moving_H_xyz": "H 0.00 0.00 0.00; O -0.33 -0.18 -0.91; O 1.87 0.27 0.66; Ga -0.41 1.60 -1.49; Ga 0.29 -2.06 -1.15; O -0.16 1.52 1.93; Ga 1.97 -1.39 1.25; O 0.89 -2.68 0.44; Ga 2.50 1.64 -0.24; O 1.32 2.28 -1.49; O -1.48 2.62 -0.40; O -2.87 -0.76 0.71; O -1.55 -2.63 -0.81; Ga -2.76 -1.29 -1.19; O 2.33 -1.82 -1.57; O 1.06 -1.45 2.87", "imaginary_wavenumber_cm⁻¹": 220}, "end": {"hydrogen_is": "a hydroxyl", "hydrogen": [{"nearest_O_Å": 1.073, "next_O_Å": 1.38, "between_those_O_Å": 2.44, "nearest_O's_metals": "Ga at 1.85 Å (4 O), Ga at 1.85 Å (4 O)", "Bader_charge_e": 0.64}]}, "end_over_the_start_eV": {"r²SCAN": 0.17, "HSE06": 0.16, "DD-PBE0": 0.18, "HISS": 0.26, "HSE06, relaxed": 0.16}, "barrier_eV": {"r²SCAN": 0.93, "HSE06": 0.96, "DD-PBE0": 0.99, "HISS": 1.1, "HSE06, relaxed": 0.96}, "barrier's_range_across_methods": {"eV": 0.16, "percent_of_their_mean": 17}, "zero-point_change_eV": -0.05, "rates": {"100 °C": {"prefactor_THz": 150.0, "log10_of_the_rate_per_second": {"r²SCAN": 1.6, "HSE06": 1.3, "DD-PBE0": 0.8, "HISS": -0.7, "HSE06, relaxed": 1.3}, "range_in_decades": 2.2, "H's_rate_over_D's": 1.3}, "250 °C": {"prefactor_THz": 130.0, "log10_of_the_rate_per_second": {"r²SCAN": 5.1, "HSE06": 4.9, "DD-PBE0": 4.6, "HISS": 3.5, "HSE06, relaxed": 4.9}, "range_in_decades": 1.6, "H's_rate_over_D's": 1.3}, "400 °C": {"prefactor_THz": 120.0, "log10_of_the_rate_per_second": {"r²SCAN": 7.1, "HSE06": 6.9, "DD-PBE0": 6.7, "HISS": 5.9, "HSE06, relaxed": 6.9}, "range_in_decades": 1.2, "H's_rate_over_D's": 1.2}}}, {"hop": "the proton moves to another O", "saddles_on_the_way": 2, "at_the_highest": "a rearrangement on the way", "H_moves_Å": [1.57], "film's_change": {"furthest_move": "Ga by 1.00 Å", "move_over_0.5_Å": "2 Ga and 5 O", "bonds_broken": "3 Ga–O", "bonds_made": "4 Ga–O"}, "saddle": {"its_unstable_mode_moves_most": "Ga", "hydrogen": [{"nearest_O_Å": 0.991, "next_O_Å": 1.87, "between_those_O_Å": 2.73, "nearest_O's_metals": "Ga at 1.87 Å (4 O), Ga at 2.01 Å (5 O)", "Bader_charge_e": 0.63}], "moving_O's_metals": "Ga at 1.81 Å (4 O), Ga at 1.99 Å (6 O)", "atoms_within_3.5_Å_of_the_moving_O_xyz": "O 0.00 0.00 0.00; Ga -0.74 -0.44 1.60; Ga 0.60 1.90 0.03; Ga 0.52 -1.83 -1.49; Ga -1.37 0.88 -1.98; O -0.23 -0.50 -2.56; O -1.13 2.25 -0.74; O 2.31 1.56 0.86; O 0.52 0.01 2.88; O 0.17 -3.09 -0.25; O 2.65 -1.08 1.19; O -2.04 0.74 2.22; O 2.31 -1.34 -1.59; O 1.39 2.09 -1.87; O -1.57 -2.05 1.99; Ga 2.23 0.45 2.34; O -0.04 2.84 1.65", "imaginary_wavenumber_cm⁻¹": 78}, "end": {"hydrogen_is": "a hydroxyl", "hydrogen": [{"nearest_O_Å": 0.988, "next_O_Å": 1.92, "between_those_O_Å": 2.77, "nearest_O's_metals": "Ga at 1.87 Å (4 O), Ga at 2.00 Å (5 O)", "Bader_charge_e": 0.63}]}, "end_over_the_start_eV": {"r²SCAN": 0.66, "HSE06": 0.73, "DD-PBE0": 0.81, "HISS": 1.01, "HSE06, relaxed": 0.73}, "barrier_eV": {"r²SCAN": 0.97, "HSE06": 1.03, "DD-PBE0": 1.1, "HISS": 1.25, "HSE06, relaxed": 0.94}, "barrier's_range_across_methods": {"eV": 0.3, "percent_of_their_mean": 29}, "zero-point_change_eV": -0.07, "rates": {"100 °C": {"prefactor_THz": 370.0, "log10_of_the_rate_per_second": {"r²SCAN": 1.5, "HSE06": 0.7, "DD-PBE0": -0.2, "HISS": -2.3, "HSE06, relaxed": 1.8}, "range_in_decades": 4.1, "H's_rate_over_D's": 1.0}, "250 °C": {"prefactor_THz": 280.0, "log10_of_the_rate_per_second": {"r²SCAN": 5.1, "HSE06": 4.5, "DD-PBE0": 3.9, "HISS": 2.4, "HSE06, relaxed": 5.4}, "range_in_decades": 2.9, "H's_rate_over_D's": 1.0}, "400 °C": {"prefactor_THz": 240.0, "log10_of_the_rate_per_second": {"r²SCAN": 7.1, "HSE06": 6.7, "DD-PBE0": 6.2, "HISS": 5.0, "HSE06, relaxed": 7.3}, "range_in_decades": 2.3, "H's_rate_over_D's": 1.0}}}]}, {"charge": "−1", "start": {"hydrogen_is": "H on metal", "hydrogen": [{"nearest_O_Å": 2.266, "its_metals": "Ga at 1.54 Å (3 O), Ga at 1.86 Å (4 O)", "Bader_charge_e": -0.44}]}, "search": "22 relaxations at neighbouring places, 17 NEBs and 22 saddles", "ionising": "It can give electrons to the conduction band, as it becomes a hydroxyl. In r²SCAN the lowest such way found has its top 1.62 eV over the start. That is only an upper bound, and has no rate, since the band lies well over its true edge at this k-point.", "hops": [{"hop": "H moves among the metals", "saddles_on_the_way": 2, "H_moves_Å": [2.33], "film's_change": {"furthest_move": "O by 1.11 Å", "move_over_0.5_Å": "5 O", "bonds_broken": "4 Ga–O", "bonds_made": "6 Ga–O"}, "saddle": {"its_unstable_mode_moves_most": "H", "hydrogen": [{"nearest_O_Å": 2.265, "its_metals": "Ga at 1.62 Å (4 O), Ga at 2.04 Å (5 O)", "Bader_charge_e": -0.47}], "atoms_within_3.5_Å_of_the_moving_H_xyz": "H 0.00 0.00 0.00; Ga -0.74 -1.18 -0.84; Ga 0.55 1.89 0.57; O 1.77 0.34 1.37; O -2.30 -0.21 0.16; O 1.24 -1.55 -1.29; Ga 2.02 -1.26 0.34; O -0.23 2.25 -1.13; O -1.01 1.66 1.77; O -0.95 -0.34 -2.52; Ga 0.25 1.14 -2.54; O -0.84 -1.10 2.59; Ga -2.13 0.15 2.06; Ga 0.88 -0.42 2.90; O 1.38 -2.29 1.63; O 2.35 2.26 -0.08; O -1.28 -2.94 -0.83; Ga -3.18 1.17 -0.57", "imaginary_wavenumber_cm⁻¹": 52}, "end": {"hydrogen_is": "H on metal", "hydrogen": [{"nearest_O_Å": 2.329, "its_metals": "Ga at 1.53 Å (3 O), Ga at 2.06 Å (4 O)", "Bader_charge_e": -0.42}]}, "end_over_the_start_eV": {"r²SCAN": 0.06, "HSE06": -0.01, "DD-PBE0": -0.07, "HISS": -0.21, "HSE06, relaxed": -0.01}, "barrier_eV": {"r²SCAN": 0.43, "HSE06": 0.44, "DD-PBE0": 0.47, "HISS": 0.54}, "barrier's_range_across_methods": {"eV": 0.11, "percent_of_their_mean": 23}, "zero-point_change_eV": -0.05, "other_saddles_that_slow_it": [{"over_r²SCAN's_highest_eV": {"r²SCAN": -0.11, "HSE06": -0.14, "DD-PBE0": -0.18, "HISS": -0.28}, "imaginary_wavenumber_cm⁻¹": 64, "zero-point_change_eV": -0.01, "prefactor_THz": {"100 °C": 7.0, "250 °C": 7.1, "400 °C": 7.1}}], "rates": {"100 °C": {"prefactor_THz": 54.0, "log10_of_the_rate_per_second": {"r²SCAN": 7.8, "HSE06": 7.8, "DD-PBE0": 7.4, "HISS": 6.4}, "range_in_decades": 1.3, "H's_rate_over_D's": 1.2}, "250 °C": {"prefactor_THz": 43.0, "log10_of_the_rate_per_second": {"r²SCAN": 9.3, "HSE06": 9.3, "DD-PBE0": 9.1, "HISS": 8.4}, "range_in_decades": 0.9, "H's_rate_over_D's": 1.1}, "400 °C": {"prefactor_THz": 38.0, "log10_of_the_rate_per_second": {"r²SCAN": 10.1, "HSE06": 10.1, "DD-PBE0": 10.0, "HISS": 9.5}, "range_in_decades": 0.6, "H's_rate_over_D's": 1.1}}, "notes": ["At the saddle, a run in relaxed HSE06 failed.", "Its rates, and H's over D's (in r²SCAN), count the other saddle given too, while the barrier and the prefactor beside them are those of r²SCAN's highest alone. A height over it is from single points at both saddles, as the search left them, with spin tested only at a narrow gap."]}, {"hop": "from H on metal to a hydroxyl", "saddles_on_the_way": 2, "H_moves_Å": [1.79], "film's_change": {"furthest_move": "Ga by 0.96 Å", "move_over_0.5_Å": "2 Ga and 2 O", "bonds_broken": "3 Ga–O", "bonds_made": "3 Ga–O"}, "saddle": {"its_unstable_mode_moves_most": "H", "hydrogen": [{"nearest_O_Å": 1.354, "next_O_Å": 2.35, "between_those_O_Å": 2.8, "nearest_O's_metals": "Ga at 1.84 Å (4 O), Ga at 1.87 Å (5 O)", "its_metals": "Ga at 1.79 Å (3 O)", "Bader_charge_e": 0.09}], "atoms_within_3.5_Å_of_the_moving_H_xyz": "H 0.00 0.00 0.00; O -0.33 0.17 1.30; Ga -0.53 -0.03 -1.71; Ga 2.09 0.18 -0.81; O -1.86 1.17 -0.82; O 2.07 -0.98 0.56; Ga 1.27 0.82 1.97; Ga -1.68 1.46 1.11; O 1.93 1.73 0.32; O -0.96 -1.82 -2.06; O 1.77 0.78 -2.50; O -0.65 3.03 0.80; Ga 1.69 -2.72 0.77; O -2.76 -1.97 0.25; Ga 0.95 3.28 -0.39", "imaginary_wavenumber_cm⁻¹": 1213}, "end": {"hydrogen_is": "a hydroxyl", "hydrogen": [{"nearest_O_Å": 0.968, "next_O_Å": 2.4, "between_those_O_Å": 2.74, "nearest_O's_metals": "Ga at 1.92 Å (5 O), Ga at 1.93 Å (5 O)", "Bader_charge_e": 0.58}], "trapped_electrons": {"of_the_highest_filled_level": "Ga with 3 O has 24% (and gains 0.75 e), Ga with 4 O has 16% (and gains 0.41 e)", "closest_of_those_metals": "Ga–Ga at 2.46 Å, against 3.20 in the perfect film"}}, "end_over_the_start_eV": {"r²SCAN": 0.27, "HSE06": 0.2, "DD-PBE0": 0.19, "HISS": 0.22, "HSE06, relaxed": 0.21}, "barrier_eV": {"r²SCAN": 1.02, "HSE06": 1.03, "DD-PBE0": 1.07, "HISS": 1.16, "HSE06, relaxed": 1.04}, "barrier's_range_across_methods": {"eV": 0.14, "percent_of_their_mean": 13}, "zero-point_change_eV": -0.08, "rates": {"100 °C": {"prefactor_THz": 110.0, "log10_of_the_rate_per_second": {"r²SCAN": 0.3, "HSE06": 0.1, "DD-PBE0": -0.4, "HISS": -1.6, "HSE06, relaxed": 0.0}, "range_in_decades": 1.8, "H's_rate_over_D's": 4.2}, "250 °C": {"prefactor_THz": 37.0, "log10_of_the_rate_per_second": {"r²SCAN": 3.8, "HSE06": 3.6, "DD-PBE0": 3.2, "HISS": 2.4, "HSE06, relaxed": 3.6}, "range_in_decades": 1.3, "H's_rate_over_D's": 2.4}, "400 °C": {"prefactor_THz": 23.0, "log10_of_the_rate_per_second": {"r²SCAN": 5.7, "HSE06": 5.6, "DD-PBE0": 5.3, "HISS": 4.7, "HSE06, relaxed": 5.6}, "range_in_decades": 1.0, "H's_rate_over_D's": 1.9}}}]}], "note_on_the_runs": "A run of rough relaxations has up to four, with the time of all and the steps of the longest.", "run_times": ["rough r²SCAN relaxations of a search, in our DFT code, 16 runs (181 atoms): 109 to 569 s each on 8 vCPUs (AMD EPYC, Intel Xeon).", "rough r²SCAN bands, with their saddles and descents, in our DFT code, 55 runs (181 atoms): 188 to 2,591 s each on 8 vCPUs (AMD EPYC, Intel Xeon).", "r²SCAN saddle search and single point, in our DFT code, 6 runs (181 atoms): 287 to 402 s each on 8 vCPUs (AMD EPYC, Intel Xeon).", "single points in HSE06, DD-PBE0, HISS, with the search for lower states, in our DFT code, 9 runs (181 atoms): 35 to 62 s each on one H200.", "HSE06 saddle search and single point, in our DFT code, 4 runs (181 atoms): 27 to 64 s each on one H200.", "r²SCAN relaxation and single point, in our DFT code, 5 runs (181 atoms): 212 to 305 s each on 8 vCPUs (AMD EPYC).", "HSE06 relaxation and single point, in our DFT code, 5 runs (181 atoms): 23 to 33 s each on one H200.", "the whole cell's rough r²SCAN force constants, by finite differences, in our DFT code, 7 runs (181 atoms): 157 to 205 s each on one H200.", "single points in HSE06, DD-PBE0, HISS, with the search for lower states, in our DFT code (181 atoms): 37 s on one H100.", "the whole cell's rough r²SCAN force constants, by finite differences, in our DFT code, 2 runs (181 atoms): 179 to 189 s each on one H100.", "single points in r²SCAN, HSE06, DD-PBE0, HISS, with the search for lower states, in our DFT code, 5 runs (181 atoms): 40 to 43 s each on one H100."]}